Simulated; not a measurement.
{"formula": "LiPaBr6", "space_group": "C2", "property": "band gap", "method": {"name": "HSE06, without phonons or spin–orbit coupling, but for the values that name the coupling", "program": "dft", "known_error": "In our three tests on gaps that end in an empty f level, HSE06 without spin–orbit coupling lay 0 to 1.1 eV above the measured optical gap."}, "notes": ["The change that spin–orbit coupling makes to the gap is from HSE06 made self-consistent with it.", "Coordinates of k are in the reciprocal axes of the conventional cell.", "The remaining notes are on the crystal's structure and ground state.", "Few compounds of Pa have been made, so a missing competing phase is likelier than usual."], "caution": "The crystal's structure or ground state is in some doubt; see the notes after the results.", "structure": {"cell": {"a": 6.79, "b": 11.656, "c": 6.761, "beta": 110.17}, "sites": [["Li", "2a", 0, 0, 0], ["Pa", "2b", 0, 0.1599, 0.5], ["Br", "4c", 0.2376, 0.9941, 0.7563], ["Br", "4c", 0.2457, 0.3214, 0.7505], ["Br", "4c", 0.2478, 0.1545, 0.2599]], "relaxed_in": "r²SCAN+rVV10", "starting_structure": "a guess, made by putting other elements into another crystal's structure, and relaxing or resizing it with learned potentials"}, "values": {"band_gap_eV": 3.28, "gap_type": "indirect, but nearly direct", "valence_top_at": "zone-boundary point k = (0, 1, 0)", "conduction_bottom_at": "zone-boundary point k = (0, 1, 0.5)", "least_direct_gap_eV": 3.3, "least_direct_gap_at": "zone-boundary point k = (0, 1, 0)", "band_gap_with_spin_orbit_eV": 3.09, "least_direct_gap_with_spin_orbit_eV": 3.1}, "ground_state": {"method": "r²SCAN+rVV10", "program": "dft", "energy_above_hull_meV_per_atom": 0, "band_gap_eV": 2.12, "band_gap_with_spin_orbit_eV": 1.96, "magnetic_order": "none"}, "notes_on_the_results": {"notes": ["The remaining notes are on the crystal's structure and ground state.", "The crystal's relaxation moved far from the starting structure.", "The crystal's strongest bonds, judged by their lengths, formed chains before its relaxation, and now form a three-dimensional network."]}, "run_times": {"this_property": ["HSE06 single point with band energies, 2 runs (8 atoms): 69 s (20 k-points, bands at 2 k-points) and 2.0 min (36 k-points, bands at 5 k-points) on 16 vCPUs (Intel Xeon).", "HSE06+SOC single point with band energies (8 atoms, 20 k-points, bands at 2 k-points): 2.2 min on 16 vCPUs (AMD EPYC).", "Together these used 86 vCPU-minutes."]}}